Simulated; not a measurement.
{"formula": "Rb3Np2PuSe6", "space_group": "C2/m", "property": "relaxed structure and formation energy", "method": {"name": "r²SCAN+rVV10", "program": "dft", "known_error": "On compounds of Pa to Cm in our tests, with or without rVV10, it missed over 50 measured formation enthalpies by 0.07 to 0.08 eV per atom and 147 volumes by 2.2% on average."}, "notes": ["A learned potential took the relaxation's first steps, and DFT finished it. No distortion of lower symmetry was looked for, except any that an order of spins or orbitals brings, so the crystal may be unstable against one.", "The hull is built from a list of measured and predicted phases of these elements, in the same method. Most of those were relaxed by a learned potential and then loosely by DFT, which in a few left the potential's cell as it was.", "In our tests the cohesive energies of Th to Cm missed by up to 1 eV per atom.", "The density takes Pu's mass number as 244.", "A label such as Rb1 counts that element's sites, in the structure's order.", "The formation energy is relative to bcc Rb, α-Np, distorted δ-Pu (not its usual form, antiferromagnetic in r²SCAN+rVV10, unlike the real metal) and trigonal Se.", "Our list of phases has no other structure of this formula, so none was compared.", "A partly filled 5f shell has several states in r²SCAN, and a calculation can end in one that is up to 0.1 eV per atom above the lowest, with another gap and another ranking of the magnetic orders.", "The moments on neptunium and plutonium are the spins alone, without the orbital moment, which opposes the spin and is usually as large or larger. The real moments on neptunium and plutonium, and their order, may be quite different, or they may vanish. With five 5f electrons plutonium's real moment is about 1 μB at most, and with six it is zero, so a larger spin here doesn't mean a larger real moment.", "Neptunium and plutonium have no stable isotopes, so this crystal is radioactive.", "r²SCAN+rVV10 can choose the wrong magnetic order, or give one to a crystal that really has none."], "structure": {"cell": {"a": 7.487, "b": 12.996, "c": 8.263, "beta": 107.54}, "sites": [["Rb", "2a", 0, 0, 0], ["Rb", "4g", 0, 0.3334, 0], ["Np", "4h", 0, 0.1669, 0.5], ["Pu", "2d", 0, 0.5, 0.5], ["Se", "4i", 0.2357, 0, 0.7014], ["Se", "8j", 0.233, 0.3331, 0.7007]], "relaxed_in": "r²SCAN+rVV10", "before_relaxation": {"source": "a calculated one from the Alexandria database", "space_group": "C2/m", "cell": {"a": 7.451, "b": 12.906, "c": 8.352, "beta": 107.3}, "sites": [["Rb", "2a", 0, 0, 0], ["Rb", "4g", 0, 0.3345, 0], ["Np", "4h", 0, 0.1668, 0.5], ["Pu", "2d", 0, 0.5, 0.5], ["Se", "4i", 0.2282, 0, 0.6948], ["Se", "8j", 0.2334, 0.3316, 0.6951]]}}, "values": {"formation_energy_eV_per_atom": -1.809, "energy_above_hull_meV_per_atom": 0, "cohesive_energy_eV_per_atom": 4.49, "band_gap_eV": 0.61, "gap_is_direct": false, "least_direct_gap_eV": 0.65, "density_g_per_cm3": 6.27, "volume_Å3_per_atom": 31.94, "magnetic_order": "ferromagnetic", "kind_of_order_is_decided_in_this_method": true, "net_moment_μB_per_formula_unit": 13.0, "dimensions_of_bonding": 3, "is_polar": false, "nearest_neighbours_Å": {"Pu–Se": 2.94, "Np–Se": 2.95, "Rb–Se": 3.43}, "neighbours": {"Rb1": "6 Se at 3.44 Å [RbSe₆ octahedron, angles 78 to 102°]", "Rb2": "6 Se (4 at 3.43 and 2 at 3.44 Å) [RbSe₆ octahedron, angles 78 to 102°]", "Np": "6 Se (2 at 2.95, 2 at 2.96 and 2 at 2.97 Å) [NpSe₆ octahedron, angles 86 to 94°]", "Pu": "6 Se (2 at 2.94 and 4 at 2.96 Å) [PuSe₆ octahedron, angles 86 to 94°]", "Se1": "1 Pu at 2.94 Å, 2 Np at 2.97 Å and 3 Rb (2 at 3.43 and 1 at 3.44 Å)", "Se2": "2 Np at 2.95 and 2.96 Å, 1 Pu at 2.96 Å and 3 Rb (1 at 3.43 and 2 at 3.44 Å)"}, "lowest_mixture_of_other_formulas": [{"formula": "RbNpSe2", "space_group": "R-3m", "share_of_atoms": 0.667, "formation_energy_eV_per_atom": -1.794, "structure_is_from": "Alexandria"}, {"formula": "RbPuSe2", "space_group": "R-3m", "share_of_atoms": 0.333, "formation_energy_eV_per_atom": -1.82, "structure_is_by_analogy": true}], "energy_above_that_mixture_meV_per_atom": -6}, "notes_on_the_results": {"notes": ["Through its 6 Se, Np shares edges with 3 Np and 3 Pu. Through its 6 Se, Pu shares edges with 6 Np. That count leaves out Rb.", "The band gap is indirect, from the zone-boundary point k = (0.5, 0.5, −0.5) to the zone-boundary point k = (0, 1, 0.5). Both edges of the gap belong to the majority spin. The least direct gap within one spin lies at the zone-boundary point k = (0.5, 0.5, −0.5). r²SCAN puts the filled 5f levels of neptunium and plutonium too high and the empty ones too low, so the real gap may be much wider than r²SCAN's. Here k is in the reciprocal axes of the conventional cell.", "Its bands and formation energy have no values with spin–orbit coupling, since the further runs for that didn't find the crystal's gap again, even without the coupling. In r²SCAN+rVV10 their gaps are 0.37 eV with it and 0.54 eV without it, on their own k-mesh."]}, "run_times": {"relaxation_and_ground_state": ["The learned potential PET-OMat, first guess at the structure, which DFT may not use (12 atoms): 22 s on 4 vCPUs (AMD EPYC).", "r²SCAN+rVV10 single point (12 atoms, 3×3×3 k-mesh, spin-polarised): 12 min on 4 vCPUs (Intel Xeon).", "r²SCAN+rVV10 single point, 18 runs (spin-polarised): from 27 s (12 atoms, 60 k-points, light settings) to 23 min (12 atoms, 240 k-points) on 16 vCPUs, summing to 93 min.", "r²SCAN+rVV10 single point (24 atoms, 64 k-points, spin-polarised): 13 min on 32 vCPUs (Intel Xeon).", "r²SCAN+rVV10 relaxation, 3 runs (spin-polarised): from 5.1 min (12 atoms, 63 k-points, 6 steps) to 8.9 min (24 atoms, 32 k-points, 4 steps) on 16 vCPUs, summing to 23 min.", "r²SCAN+rVV10 relaxation (12 atoms, 240 k-points, spin-polarised, 4 steps): 26 min on 32 vCPUs (Intel Xeon).", "r²SCAN+rVV10 single point, with its SCF unconverged, 2 runs (spin-polarised): 2.6 min (12 atoms, 100 k-points) and 2.7 min (24 atoms, 32 k-points, light settings) on 16 vCPUs (AMD EPYC).", "r²SCAN+rVV10 relaxation, with its SCF unconverged (12 atoms, 240 k-points, spin-polarised): 9.1 min on 16 vCPUs (Intel Xeon).", "r²SCAN+rVV10 single point with band energies, 3 runs (12 atoms, spin-polarised): from 64 s (40 k-points, bands at 16 k-points) to 4.2 min (128 k-points, bands at 74 k-points) on 16 vCPUs, summing to 7.3 min.", "r²SCAN+rVV10+SOC single point with band energies, 2 runs (12 atoms, 40 k-points): 5.1 min (bands at 16 k-points) and 14 min (with a search for the band edges over many further k-points) on 16 vCPUs (AMD EPYC).", "Together these used 64 vCPU-hours."]}}